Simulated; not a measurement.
{"formula": "CaAu4In2Al", "space_group": "R-3m", "property": "relaxed structure and formation energy", "method": {"name": "r²SCAN", "program": "dft", "known_error": "On alloys and other crystals with few anions or none in our tests, it missed measured formation enthalpies by 0.05 eV per atom and volumes by 1.5% on average. Its competing phases and elements may have used any of our builds. Put on one zero, their energies agreed within 0.13 meV per atom in nine of ten, but about one magnetic run in fifty ended in another state."}, "notes": ["A learned potential took the relaxation's first steps, and DFT finished it. No distortion of lower symmetry was looked for, except any that an order of spins or orbitals brings, so the crystal may be unstable against one.", "The values with spin–orbit coupling rest on a further run, with no atom moved. All the others leave it out.", "The hull is built from a list of measured and predicted phases of these elements, in the same method. Most of those were relaxed by a learned potential and then loosely by DFT, which in a few left the potential's cell as it was.", "In our tests the cohesive energies of 22 transition metals missed by 0.4 eV per atom on average, and a compound carries its elements' errors in proportion.", "The states at the Fermi level are averaged over about 0.1 eV.", "A label such as Au1 counts that element's sites, in the structure's order.", "The formation energy is relative to fcc Ca, fcc Au, tetragonal In and fcc Al.", "Our list of phases has no other structure of this formula, so none was compared."], "values": {"formation_energy_eV_per_atom": -0.436, "energy_above_hull_meV_per_atom": 108, "cohesive_energy_eV_per_atom": 3.46, "band_gap_eV": 0.0, "states_at_fermi_level_per_eV_per_atom": 0.3, "unenhanced_sommerfeld_coefficient_mJ_per_K2_per_mol_of_atoms": 0.7, "density_g_per_cm3": 10.82, "volume_Å3_per_atom": 20.81, "magnetic_order": "none", "formation_energy_with_spin_orbit_eV_per_atom": -0.443, "band_gap_with_spin_orbit_eV": 0.0, "states_at_fermi_level_with_spin_orbit_per_eV_per_atom": 0.3, "dimensions_of_bonding": 3, "is_polar": false, "nearest_neighbours_Å": {"Au–In": 2.71, "Au–Al": 2.74, "Ca–Au": 3.19}, "neighbours": {"Ca": "6 Au at 3.19 Å and 6 In at 3.46 Å", "Au1": "3 Al at 2.74 Å, 4 In (1 at 2.92 and 3 at 3.15 Å) and 6 Au (3 at 2.95 and 3 at 3.41 Å)", "Au2": "3 In at 2.71 Å, 1 Al at 2.74 Å, 3 Ca at 3.19 Å and 3 Au at 3.41 Å", "In": "7 Au (3 at 2.71, 1 at 2.92 and 3 at 3.15 Å) and 3 Ca at 3.46 Å", "Al": "8 Au at 2.74 Å [cube]"}, "shortest_distances_of_other_pairs_Å": {"In–Al": 3.52}, "lowest_mixture_of_other_formulas": [{"formula": "AuIn2", "space_group": "Fm-3m", "share_of_atoms": 0.328, "formation_energy_eV_per_atom": -0.312, "structure_is_from": "the Materials Project"}, {"formula": "Ca2Au6Al3", "space_group": "R-3c", "share_of_atoms": 0.325, "formation_energy_eV_per_atom": -0.683, "structure_is_from": "OQMD"}, {"formula": "Ca4Au10In3", "space_group": "Cmce", "share_of_atoms": 0.177, "formation_energy_eV_per_atom": -0.668, "structure_is_from": "the Materials Project"}, {"formula": "Ca2Au9Al3", "space_group": "C2/c", "share_of_atoms": 0.17, "formation_energy_eV_per_atom": -0.598, "structure_is_from": "Alexandria"}], "energy_above_that_mixture_meV_per_atom": 108}, "structure": {"cell": {"a": 4.626, "c": 26.952}, "sites": [["Ca", "3a", 0, 0, 0], ["Au", "6c", 0, 0, 0.1436], ["Au", "6c", 0, 0, 0.3982], ["In", "6c", 0, 0, 0.252], ["Al", "3b", 0, 0, 0.5]], "relaxed_in": "r²SCAN", "before_relaxation": {"source": "a calculated one from the Alexandria database", "space_group": "R-3m", "cell": {"a": 4.708, "c": 26.328}, "sites": [["Ca", "3a", 0, 0, 0], ["Au", "6c", 0, 0, 0.1419], ["Au", "6c", 0, 0, 0.3959], ["In", "6c", 0, 0, 0.2544], ["Al", "3b", 0, 0, 0.5]]}}, "notes_on_the_results": {"notes": ["No lower state came from starting with parallel spins."]}, "run_times": {"relaxation_and_ground_state": ["The learned potential PET-MAD, first guess at the structure, which DFT may not use (8 atoms): 12 s on 4 vCPUs (AMD EPYC).", "r²SCAN single point, 5 runs (8 atoms): from 6 s (50 k-points, spin-polarised) to 22 s (242 k-points, spin-polarised, light settings) on 4 vCPUs (Intel Xeon), summing to 78 s.", "r²SCAN relaxation (8 atoms, 256 k-points, 5 steps): 24 s on 4 vCPUs (Intel Xeon).", "r²SCAN relaxation (8 atoms, 578 k-points, 5 steps): 20 s on 16 vCPUs (Intel Xeon).", "r²SCAN single point with band energies (8 atoms, 338 k-points, bands at 154 k-points): 17 s on 16 vCPUs (Intel Xeon).", "r²SCAN single point with density of states (8 atoms, 196 k-points, 1,568-point k-mesh for the density of states): 6 s on 16 vCPUs (AMD EPYC).", "r²SCAN+SOC single point with density of states (8 atoms, 196 k-points, 1,568-point k-mesh for the density of states): 18 s on 16 vCPUs (AMD EPYC).", "Together these used 24 vCPU-minutes."]}}